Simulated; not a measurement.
{"formula": "Ac2UNpO8", "space_group": "P-1", "property": "magnetic ground state among collinear orders", "method": {"name": "r²SCAN", "program": "dft", "known_error": "On compounds of Ce, Yb and the actinides in our tests, it told rightly whether a magnet has a net moment or is an antiferromagnet in 29 of 41, and gave moments to 30 of 43 that have no magnetic order."}, "notes": ["The moments are spins alone, and a site's is that within a sphere whose radius is about 0.4 of its atom's shortest bond.", "A label such as O1 counts that element's sites, in the structure's order.", "The values with spin–orbit coupling rest on a further run, with no atom moved and the spins started along c. All the others leave it out. A small change in an actinide's spin doesn't show that the coupling matters little.", "A partly filled 5f shell has several states in r²SCAN, and a calculation can end in one that is up to 0.1 eV per atom above the lowest, with another gap and another ranking of the magnetic orders.", "The moments on uranium and neptunium are the spins alone, without the orbital moment, which opposes the spin and is usually as large or larger. The real moments on uranium and neptunium, and their order, may be quite different, or they may vanish.", "r²SCAN puts the filled 5f levels of uranium and neptunium too high and the empty ones too low, so the real gap may be much wider than r²SCAN's, as it was by 1.5 to 2 eV in our tests of three dioxides.", "With spin–orbit coupling a gap in r²SCAN is usually too narrow, so it needn't be nearer the real one than the gap without."], "caution": "Some of these results are doubtful; see the notes after them.", "structure": {"cell": {"a": 3.995, "b": 5.75, "c": 7.984, "alpha": 85.36, "beta": 89.42, "gamma": 85.31}, "sites": [["Ac", "2i", 0.5004, 0.4995, 0.2498], ["U", "1a", 0, 0, 0], ["Np", "1b", 0, 0, 0.5], ["O", "2i", 0.0387, 0.2184, 0.2764], ["O", "2i", 0.0361, 0.2231, 0.7784], ["O", "2i", 0.4421, 0.7809, 0.4813], ["O", "2i", 0.4464, 0.778, 0.9816]], "relaxed_in": "r²SCAN", "starting_structure": "a calculated one from the Alexandria database"}, "values": {"magnetic_order": "ferromagnetic", "kind_of_order_is_decided_in_this_method": false, "net_moment_μB_per_formula_unit": 3.0, "magnetisation_T": 0.19, "site_moments_μB": {"U": 0.88, "Np": 1.83, "O1": -0.05, "O2": -0.03, "O3": -0.06, "O4": -0.03}, "with_spin_orbit": {"sizes_of_spin_moments_μB": {"U": 0.81, "Np": 1.71}, "net_spin_moment_μB_per_formula_unit": 2.82}, "without_it_on_the_same_k_points": {"sizes_of_spin_moments_μB": {"U": 0.88, "Np": 1.83}, "net_spin_moment_μB_per_formula_unit": 3.0}, "list_of_orders": [{"order": "parallel spins", "energy_meV_per_magnetic_atom": 0}, {"order": "spins opposed in none of the Np–U pairs at 3.99 Å, none of the U–U pairs at 4.00 Å and all at 5.75 Å", "energy_meV_per_magnetic_atom": 0.2}, {"order": "spins opposed in half of the Np–U pairs at 3.99 Å, none of the U–U pairs at 4.00 Å and none at 5.75 Å", "energy_meV_per_magnetic_atom": 3.3}, {"order": "spins opposed in all of the Np–U pairs at 3.99 Å, none of the U–U pairs at 4.00 Å and all at 5.75 Å", "energy_meV_per_magnetic_atom": 6.3}, {"order": "Np opposed to U (spins opposed in all of the Np–U pairs at 3.99 Å, none of the U–U pairs at 4.00 Å and none at 5.75 Å)", "energy_meV_per_magnetic_atom": 6.3}]}, "ground_state": {"method": "r²SCAN", "program": "dft", "energy_above_hull_meV_per_atom": 65}, "notes_on_the_results": {"notes": ["By their coarse meshes of k-points, the list's energies can be several meV off.", "The magnetic order is undecided, since the lowest states are too close to rank with confidence. One of them has opposed spins and no net moment, and the values are for another.", "This is the lowest state found from 13 collinear starts. The list's distances and energies, per U or Np atom, are from rougher runs with fewer k-points, on the structure relaxed from parallel spins. With the full k-points, and relaxed only where that promised a gain, the best other state lies 0.2 meV per U or Np atom higher. The list leaves out further states, from +3.4 up."]}}